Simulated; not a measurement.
{"formula": "MoIrZn2", "space_group": "P4mm", "property": "electric field gradients and quadrupole couplings", "method": {"name": "r²SCAN", "program": "dft", "known_error": "These runs use's own PAW data, which differ from the ground state's."}, "notes": ["The gradients are for atoms at rest. Vzz is the tensor's principal value of largest size. A coupling is the size of eQVzz/h, for the isotope's tabulated quadrupole moment Q (Stone, IAEA, INDC(NDS)-0833, 2021). A site's number counts its element's sites in the structure's order.", "Spin–orbit coupling is left out, which can move the gradients at and beside Ir. In our tests it moved some heavy elements' by next to nothing, and Bi's in Bi₂Se₃ by over half."], "caution": "Some of these results are doubtful; see the notes after them.", "structure": {"cell": {"a": 2.854, "c": 6.97}, "sites": [["Mo", "1a", 0, 0, 0], ["Ir", "1b", 0.5, 0.5, 0.2477], ["Zn", "1a", 0, 0, 0.4938], ["Zn", "1b", 0.5, 0.5, 0.7344]], "relaxed_in": "r²SCAN", "starting_structure": "a calculated one from the Alexandria database"}, "values": {"sites": {"Mo": {"Vzz_1e21_V_per_m2": 6.48, "asymmetry": 0.0, "isotope": "95Mo", "quadrupole_coupling_size_MHz": 3.45, "highest_NQR_line_MHz": 1.03}, "Ir": {"Vzz_1e21_V_per_m2": 0.89, "asymmetry": 0.0, "Vzz_axis": "along c", "isotope": "191Ir", "quadrupole_coupling_size_MHz": 17.6, "highest_NQR_line_MHz": 8.78}, "Zn1": {"Vzz_1e21_V_per_m2": 0.86, "asymmetry": 0.0, "isotope": "67Zn", "quadrupole_coupling_size_MHz": 2.55, "highest_NQR_line_MHz": 0.764}, "Zn2": {"Vzz_1e21_V_per_m2": 1.02, "asymmetry": 0.0, "isotope": "67Zn", "quadrupole_coupling_size_MHz": 3.0, "highest_NQR_line_MHz": 0.899}}}, "ground_state": {"method": "r²SCAN", "program": "dft", "energy_above_hull_meV_per_atom": 57, "magnetic_order": "none"}, "notes_on_the_results": {"notes": ["By Löwdin's projections in the DFT code, Ir's d orbitals hold 8.11 electrons, and dxy + dx²−y² − (dxz + dyz)/2 − dz² is −0.10, with z along the axis of Vzz. These counts move charge from anions to cations, so they compare only between sites with like neighbours, and to about 0.03 electron. A positive imbalance makes Vzz more positive, but uneven p orbitals, which aren't counted, often outweigh it.", "The gradient at Ir is less sure than the known error says.", "At Mo, Zn1 and Zn2, a coarser mesh of k-points may change the gradient by up to a quarter, or by 0.04 × 10²¹ V/m² where it is small."]}, "run_times": {"this_property": ["r²SCAN single point with electric field gradients (4 atoms, 17,248 k-points): 38 s on 4 vCPUs (AMD EPYC).", "r²SCAN single point with electric field gradients on a coarser k-mesh as a check (4 atoms, 7,056 k-points): 38 s on 4 vCPUs (Intel Xeon).", "r²SCAN single point (4 atoms, 3,888 k-points): 33 s on 4 vCPUs (Intel Xeon).", "Together these used 7.3 vCPU-minutes."]}}